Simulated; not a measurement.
{"formula": "SrPd3Be2", "space_group": "P6/mmm", "property": "optical response and colour of a metal", "method": {"name": "r²SCAN", "program": "dft", "known_error": "In our tests on 21 metals, its reflectance near 633 nm missed the measured one by 4 percentage points in the median, but by 19 to 28 in copper, TiN and AuAl₂, and in an earlier test by 38 in VN."}, "notes": ["The spectrum is that of independent particles, without local fields or spin–orbit coupling. The free electrons' damping isn't calculated, but taken as 0.1 eV. The transitions between bands are smeared by 0.1 eV, and their lifetimes, which would smooth peaks and dips, are left out.", "A reflectance is a flat surface's at normal incidence, and the colour is that of its mirror reflection in daylight. They and ε are means over polarisations. The film is free-standing and has that mean ε, and the sunlight is AM1.5G. The sphere is far smaller than the wavelength, and a value for a range is a mean over photon energy.", "The lowest plasmon is taken as the first energy at which ε₁ rises through zero with an ε₂ under 2, or under 5 if that zero is sharp. The strongest peak of energy loss can lie far higher. Over 8 eV ε₁ often grazes zero, so the plasmon can be many eV wide, and another zero could have counted. Its energy hasn't been tested against measurement."], "structure": {"cell": {"a": 5.609, "c": 3.451}, "sites": [["Sr", "1a", 0, 0, 0], ["Pd", "3g", 0.5, 0, 0.5], ["Be", "2c", "1/3", "2/3", 0]], "relaxed_in": "r²SCAN", "starting_structure": "a guess, made by putting other elements into another crystal's structure, and relaxing or resizing it with learned potentials"}, "values": {"unscreened_plasma_energy_of_free_electrons_eV": 5.35, "least_unscreened_plasma_energy_over_polarisations_eV": 3.82, "polarisation_of_plasmon_and_onset": "along c", "lowest_plasmon_eV": 12.27, "interband_onset_eV": null, "reflectance_percent": {"450 nm": 59, "550 nm": 60, "633 nm": 59, "650 nm": 59}, "permittivity_at_633_nm": {"ε1": -6.6, "ε2": 19}, "interband_ε2": {"0.5 eV": 39, "0.75 eV": 12, "1 eV": 19, "1.25 eV": 17, "1.5 eV": 22, "2 eV": 18, "3 eV": 7.0, "5 eV": 4.3}, "plasmonic_quality_−ε1/ε2_at_633_nm": 0.35, "colour_CIELAB": {"L*": 82, "a*": -2, "b*": 1, "C*": 2}, "sunlight_absorbed_by_an_opaque_piece_percent": 36, "daylight_through_a_10_nm_film_percent": 25, "width_of_hyperbolic_range_eV": 0.0, "absorption_of_a_small_sphere_in_water_um2_per_um3": {"400 to 700 nm": 21, "700 to 1350 nm": 4.0}, "mean_interband_ε2_from_800_to_2500_nm": 19}, "ground_state": {"method": "r²SCAN", "program": "dft", "energy_above_hull_meV_per_atom": 0, "magnetic_order": "none"}, "notes_on_the_results": {"notes": ["The free electrons' plasma energy is 5.35 eV (3.8 across c and 7.5 along c). The plasmon is given for light polarised along c, where the crystal conducts best. That polarisation's ε₁ first rises through zero at 5.07 eV, but with an ε₂ of 3.2 that is too damped to count as a plasmon. With such a loss a zero counts only if its width is under a fifth of its energy, and this one's width is 1.85 eV. The lowest zero that is sharp, or has little loss, is the plasmon at 12.27 eV.", "Up to 8 eV, the mean ε₂ of the transitions between bands has a local peak of 23 at 1.6 eV. For light polarised along c, the ε₂ of the transitions between bands is already over 1 at 0.3 eV, the lowest energy that is looked at, so no onset is given. A clear window, in which it stays under 1 just above the plasmon, is looked for only where the plasmon lies under 5 eV.", "At 633 nm, by axis, ε is −8.7 + 22i across c and −2.4 + 12i along c. Depending on the polarisation, it reflects 64% across c and 50% along c, a contrast of 14 points.", "Between 0.5 and 5 eV, a small sphere of it in water absorbs with its most prominent peak at 3.57 eV, where its cross-section for each volume is 88 μm² per μm³ and ε is −3.6 + 2.5i for the polarisation that absorbs most. The sphere's plasmon needs ε₁ near −3.5 and a small ε₂.", "From 0.73 eV to 1.64 eV, ε₁ is negative for one polarisation and positive for another, and that is the widest of several such stretches. But to count as hyperbolic it has to be larger in size than ε₂ in both, and no such range is 0.05 eV wide. Within that stretch it comes nearest at 0.88 eV, where ε is 12 + 21i across c and −84 + 15i along c."]}, "run_times": {"this_property": ["r²SCAN single point with independent-particle optics (6 atoms, 832 k-points, 85 bands, k·p interpolation between the k-points): 21 s on 4 vCPUs (AMD EPYC)."]}}